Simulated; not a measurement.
{"formula": "SrRhRuO6", "space_group": "P312", "property": "effective masses", "method": {"name": "r²SCAN without spin–orbit coupling or phonons, as the bare bands' conductivity masses, averaged over each edge's carriers at 300 K", "program": "Our DFT code and BoltzTraP2 26.3.1", "known_error": "We have no test on magnets, whose masses depend strongly on the functional."}, "notes": ["A carrier's mass is the harmonic mean over directions.", "The distance to the next band is the least at one k-point, among the states within 0.1 eV of the edge.", "The moments are held in their order, which a real crystal may have lost at 300 K. Another order, even of nearly the same energy, can halve or double a heavy mass.", "Values are capped at 50 mₑ. A heavier mass is only rough, and the interpolation's noise can make it far too light.", "The remaining notes are on the crystal's structure and ground state.", "The ground state leaves out spin–orbit coupling, which is strong on Rh and Ru, and can change or remove the moments, and with them the order and any gap.", "r²SCAN can choose the wrong magnetic order, or give one to a crystal that really has none."], "caution": "Some of these results are doubtful; see the notes after them.", "values": {"electron_mass_mₑ": 1.3, "electron_masses_by_direction_mₑ": {"in the ab plane": 0.85, "along c": "over 50"}, "electron_density_of_states_mass_mₑ": 2.7, "effective_density_of_conduction_states_at_300_K_per_cm3": 1.1e+20, "distance_to_the_next_conduction_band_of_its_spin_eV": 0.0, "hole_mass_mₑ": 1.3, "hole_masses_by_direction_mₑ": {"in the ab plane": 0.88, "along c": 13}, "hole_density_of_states_mass_mₑ": 2.4, "effective_density_of_valence_states_at_300_K_per_cm3": 9.5e+19, "distance_to_the_next_valence_band_of_its_spin_eV": 0.12}, "structure": {"cell": {"a": 5.214, "c": 5.233}, "sites": [["Sr", "1a", 0, 0, 0], ["Rh", "1d", "1/3", "2/3", 0.5], ["Ru", "1f", "2/3", "1/3", 0.5], ["O", "6l", 0.3868, 0.0049, 0.2975]], "relaxed_in": "r²SCAN", "starting_structure": "a calculated one from the Alexandria database"}, "ground_state": {"method": "r²SCAN", "program": "our DFT code", "energy_above_hull_meV_per_atom": 28, "magnetic_order": "antiferromagnetic"}, "repeats": [{"of": "a calculation of effective masses", "report": ["Carrier masses, on the structure that our DFT code relaxed, by BoltzTraP2 on VASP's bands in r²SCAN without spin–orbit coupling, whose gap is 0.17 eV. They are averaged over the carriers in all of a band edge's valleys at 300 K, with one relaxation time.", "Electrons: 0.87 mₑ in the ab plane and 60 along c, with a harmonic mean of 1.29. Their density-of-states mass, with all bands and valleys, is 2.80 mₑ. Two bands of one spin meet at the edge.", "Holes: 0.91 mₑ in the ab plane and 13.6 along c, with a harmonic mean of 1.32. Their density-of-states mass, with all bands and valleys, is 2.49 mₑ. At the edge's own wavevector, the next band of its spin lies 0.30 eV lower. Among the states within 0.1 eV of the edge, that vertical distance falls to about 0.13 eV.", "A mass over 50 mₑ is only rough, and the interpolation's noise can make it far too light.", "The magnetic cell is twice as large as the crystal's primitive cell. That folds the bands, so the next band can be the same one, brought from another wavevector.", "Each run chooses its own uniform k-mesh, which here has 256 points, so part of any difference from another run may be the mesh's."], "run_times": {"this_calculation": ["BoltzTraP2, band interpolation and Boltzmann transport (18 atoms, 12 bands, 431 irreducible k-points): 23 s on 4 vCPUs (AMD EPYC)."]}}], "notes_on_the_results": {"notes": ["Electrons: 0.85 mₑ in the ab plane and 59 along c, with a harmonic mean of 1.26. Their density-of-states mass, with all bands and valleys, is 2.75 mₑ. Two bands of one spin meet at the edge.", "The gap of these bands, 0.16 eV, is well under HSE06's, 1.11, but HSE06 can overstate the gaps of such compounds, so either may be the nearer.", "The real crystal may be a metal, without these band edges.", "The magnetic cell is twice as large as the crystal's primitive cell. That folds the bands, so the next band can be the same one, brought from another wavevector.", "The remaining notes are on the crystal's structure and ground state.", "Without a U, the gap in r²SCAN of a compound with moments on an open d shell can be several times too narrow."]}, "run_times": {"this_property": ["Our DFT code, r²SCAN single point with band energies, 6 runs (18 atoms, 500 k-points, spin-polarised): from 19 s (bands at 2 k-points) to 85 s (bands at 320 k-points) on 16 vCPUs (AMD EPYC), summing to 4.9 min.", "BoltzTraP2, band interpolation and Boltzmann transport (18 atoms, 12 bands, 424 irreducible k-points): 7 s on 4 vCPUs (Intel Xeon).", "Together these used 79 vCPU-minutes."]}}